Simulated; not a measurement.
{"formula": "MgAu8", "space_group": "I4/mmm", "property": "orbital make-up of the electronic states", "method": {"name": "r²SCAN, with Löwdin's projections of the states", "program": "our DFT code", "known_error": "In our tests on 61 crystals, our DFT code and VASP agreed within 0.05 eV on a centre and 1 point on a share nine times in ten, but another choice of orbitals often changes a share by 10 to 60% of itself, and typically moves a centre by 0.1 eV, or by 0.3 for an early metal's d and 0.7 for a metal's p."}, "notes": ["Our DFT code projects the states on free atoms' orbitals, made orthogonal by Löwdin's method, and our own script averages over energy, so counts and shares are approximate.", "A shell's centre is the mean energy of the middle 80% of its filled states, over all its element's atoms, and its marks are the means around their 10% and 90% points. Its count includes its share of the bonds, so a formally empty shell has one too.", "Energies are from the Fermi level, and states are counted down to −12 eV. A shell may have gaps between its marks, so its centre is a mean and needn't be a level. Weight in a distant band can pull a mark far out, and the centre too.", "Densities of states are of both spins, and are converged to about 5%, except beside narrow peaks and in dips. Those at the Fermi level are averaged over about 0.1 eV, so beside a steep edge they take in its tail.", "These states are calculated without spin–orbit coupling, which would split Au 5d."], "caution": "Some of these results are doubtful; see the notes after them.", "values": {"filled_shells": {"Au 5d": {"electrons_per_atom": 9.8, "centre_eV": -4.5, "lower_mark_eV": -6.5, "upper_mark_eV": -2.6}}, "states_at_the_fermi_level_per_eV_per_atom": 0.32, "mean_states_per_eV_per_atom_in_ranges_from_the_fermi_level": {"−1.5 to 0 eV": 0.27, "−0.3 to 0 eV": 0.3, "0 to 0.3 eV": 0.29, "0 to 1.5 eV": 0.27}, "shares_at_the_fermi_level_percent": {"Au 5d": 27, "the rest": 73}, "states_at_the_fermi_level_per_eV_per_atom_of_its_element": {"Au 5d": 0.098}}, "structure": {"cell": {"a": 8.728, "c": 4.118}, "sites": [["Mg", "2a", 0, 0, 0], ["Au", "8h", 0.3366, 0.3366, 0], ["Au", "8i", 0.3305, 0, 0]], "relaxed_in": "r²SCAN", "starting_structure": "a calculated one from the Alexandria database"}, "ground_state": {"method": "r²SCAN", "program": "our DFT code", "energy_above_hull_meV_per_atom": 3, "magnetic_order": "none"}, "notes_on_the_results": {"notes": ["Within 1.5 eV of the Fermi level the density of states, per eV and atom and averaged over about 0.1 eV, is highest (0.32) at the Fermi level. Within 1.5 eV of the Fermi level it is lowest (0.20) at −0.65 eV.", "The rest of the states lies in shells that aren't named, such as most elements' outer s, or in no orbital, as between the atoms. At the Fermi level it is so large that the named shells are a poor description. Most metals' empty p shells aren't projected on, so their neighbours' counts and shares take in part of that weight.", "The remaining notes are on the crystal's structure and ground state.", "The crystal's relaxation began in space group C2/m with 9 atoms in the primitive cell, and ended within 0.03 Å of the higher symmetry of space group I4/mmm."]}, "run_times": {"this_property": ["Our DFT code, r²SCAN single point with density of states (9 atoms, 360 k-points, 2,178-point k-mesh for the density of states): 42 s on 16 vCPUs (AMD EPYC)."]}}